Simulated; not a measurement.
{"formula": "NbIrPd", "space_group": "Cmcm", "property": "Mössbauer parameters", "of": {"nucleus": "193Ir"}, "method": {"name": "r²SCAN", "program": "dft", "known_error": "These runs use's own PAW data, which differ from the ground state's."}, "notes": ["Spin–orbit coupling is left out, which can move the gradients at and beside Ir. In our tests it moved some heavy elements' by next to nothing, and Bi's in Bi₂Se₃ by over half."], "caution": "The crystal's structure or ground state is in some doubt; see the notes after the results.", "structure": {"cell": {"a": 3.547, "b": 12.941, "c": 4.079}, "sites": [["Nb", "4c", 0, 0.095, 0.25], ["Ir", "4c", 0, 0.428, 0.25], ["Pd", "4c", 0, 0.7562, 0.25]], "relaxed_in": "r²SCAN", "starting_structure": "a calculated one from the Alexandria database"}, "values": {"sites": {"Ir": {"isomer_shift_mm_per_s": 1.03, "quadrupole_splitting_mm_per_s": 3.58, "Vzz_1e21_V_per_m2": 23.2, "asymmetry": 0.07, "Vzz_axis": "along a"}}}, "ground_state": {"method": "r²SCAN", "program": "dft", "energy_above_hull_meV_per_atom": 72, "magnetic_order": "none"}, "notes_on_the_results": {"notes": ["The parameters are for atoms at rest. Velocities are for the γ ray of 73 keV. The splitting has the sign of eQVzz, for the ground level's tabulated quadrupole moment Q of +751 mb (Stone, IAEA, INDC(NDS)-0833, 2021).", "By Löwdin's projections in the DFT code, Ir's d orbitals hold 7.95 electrons, and dxy + dx²−y² − (dxz + dyz)/2 − dz² is +0.02, with z along the axis of Vzz. These counts move charge from anions to cations, so they compare only between sites with like neighbours, and to about 0.03 electron. A positive imbalance makes Vzz more positive, but uneven p orbitals, which aren't counted, often outweigh it.", "The isomer shift is against Ir metal, from the density at the nucleus by a straight line that is fitted to the measured shifts of 7 sites. So few sites make the known error itself unsure, and five of them are complex ions, which we calculated in salts of our own choice.", "The remaining notes are on the crystal's structure and ground state.", "Started from a learned potential's guess instead, DFT relaxes the crystal into another form, with space group Cmcm and 15.51 Å³ per atom, which is 41 meV per atom lower, and which the energy above the hull doesn't count."]}, "run_times": {"this_property": ["r²SCAN single point with electric field gradients (6 atoms, 4,224 k-points): 2.1 min on 4 vCPUs (Intel Xeon).", "r²SCAN single point with electric field gradients on a coarser k-mesh as a check (6 atoms, 1,944 k-points): 56 s on 4 vCPUs (Intel Xeon).", "r²SCAN single point (6 atoms, 900 k-points): 32 s on 4 vCPUs (Intel Xeon).", "Together these used 14 vCPU-minutes."]}}